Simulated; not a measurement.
{"material": "In₂Se₃-tet on MoSSe", "family": "stacked monolayers of unlike semiconductors", "design": {"first": "MoSSe", "second": "In2Se3-tet"}, "what": "The band offsets of one monolayer on another. The barrier for an electron is the second sheet's conduction edge less the first's, and for a hole the first's valence edge less the second's. Where a sheet's two faces are of different elements, the one named last faces the other sheet. A polar sheet's free structure may be given either way up. No sheet's stability was tested. Structures are Cartesian, in Å.", "method": "Each free sheet is relaxed in r²SCAN+rVV10 within its structure type, after a rough relaxation in PBEsol. Its band edges against the vacuum are HSE06's, with r²SCAN's shift by spin–orbit coupling. A slightly strained common cell, relaxed in r²SCAN+rVV10, adds the dipole that joining makes. It stands for a twisted or incommensurate stack, on which the spacing and binding depend. The sheets' mixing of states and screening of each other are left out, as are excitons, and an alloy is one ordered cell. All is in VASP, without spin polarisation.", "check_against_measurements": {"summary": "No barrier for electrons was scored against a measurement in this family. Five between dichalcogenides of Mo, W or Pt were missed by 0.07 eV on average (Baranowski 2017, Li 2021, Catanzaro 2023, Zhao 2024, Zhang 2025). The one that was found for another sheet, from MoS₂ into BN, is converted from two measurements for holes that disagree (Xing 2020, Huberich 2026), and the calculation is 1.3 eV under their mean. The barrier for holes failed its check, mostly through doubtful measurements that it missed by up to 2.8 eV, as from WSe₂ into SnS₂ (Zribi 2019). It was 0.4 to 0.5 eV too small into BN from three dichalcogenides (Ulstrup 2019, Sushko 2020, Magorrian 2022), and 0.4 too large from MoSe₂ into PbI₂ (Xiao 2020). From WS₂ into GaS it is 0.97 eV, against 0.58 for stoichiometric GaS and 0.92 for a sulphur-poor film (Lu 2021). The least change below is a guess from those misses. No binding energy was checked.", "properties": {"barrier for electrons": {"bar": "unchecked", "least_change_taken_as_resolved": "0.6 eV"}}, "failed": {"barrier for holes": "an error in a change of 1.12 eV, against a bar of 0.35 and 1.07 for predicting no change, mostly through three doubtful measurements among nine"}}, "caution": "Some of these results are doubtful; see the notes after them.", "first": {"name": "MoSSe", "formula": "MoSeS", "structure_type": "trigonal prisms, like MoS₂", "edges_against_the_facing_vacuum_eV": {"r2SCAN": {"valence": -5.475, "conduction": -3.816}, "HSE06": {"valence": -5.696, "conduction": -3.662}, "HSE06_with_spin_orbit_shift": {"valence": -5.606, "conduction": -3.668}}, "edges_in_this_cell's_zone": ["K", "K"], "gap_eV": 1.938, "least_direct_gap_eV": 1.938, "vacuum_rise_from_far_to_facing_side_eV": -0.748, "before_relaxing": {"symbols": ["S", "Mo", "Se"], "cell": [[3.1571, 0.0, 0.0], [-1.57855, 2.734129, 0.0], [0.0, 0.0, 17.374148]], "positions": [[-0.0, 1.822753, 7.0], [0.0, 0.0, 8.576602], [-0.0, 1.822753, 10.374148]]}, "relaxed": {"symbols": ["S", "Mo", "Se"], "cell": [[3.239897, 0.0, 0.0], [-1.619949, 2.805833, 0.0], [0.0, 0.0, 17.215508]], "positions": [[-0.0, 1.870555, 7.0], [-0.0, 0.0, 8.522285], [-0.0, 1.870555, 10.215508]]}}, "second": {"name": "In2Se3-tet", "formula": "In2Se3", "structure_type": "the polar α form, whose octahedral In is nearer the other sheet for oct, and whose tetrahedral In for tet", "edges_against_the_facing_vacuum_eV": {"r2SCAN": {"valence": -5.31, "conduction": -4.104}, "HSE06": {"valence": -5.556, "conduction": -3.999}, "HSE06_with_spin_orbit_shift": {"valence": -5.501, "conduction": -3.997}}, "edges_in_this_cell's_zone": ["Γ", "Γ"], "gap_eV": 1.504, "least_direct_gap_eV": 1.504, "vacuum_rise_from_far_to_facing_side_eV": -1.433, "before_relaxing": {"symbols": ["Se", "In", "Se", "In", "Se"], "cell": [[4.0348, 0.0, 0.0], [-2.0174, 3.494239, 0.0], [0.0, 0.0, 20.217328]], "positions": [[0.0, 0.0, 7.0], [0.0, 2.329493, 8.199109], [0.0, 2.329493, 10.819109], [2.0174, 1.164746, 12.018218], [0.0, 0.0, 13.217328]]}, "relaxed": {"symbols": ["Se", "In", "Se", "In", "Se"], "cell": [[4.032916, 0.0, 0.0], [-2.016458, 3.492607, 0.0], [0.0, 0.0, 20.744168]], "positions": [[0.0, 0.0, 7.0], [-0.0, 2.328405, 8.237844], [-0.0, 2.328405, 10.748834], [2.016458, 1.164202, 12.42927], [0.0, 0.0, 13.744168]]}}, "alignment": "type I, with both carriers lowest in In₂Se₃-tet", "barriers_from_first_into_second_eV": {"electron": -0.338, "hole": -0.096}, "stack": {"principal_strains": [[-0.0054, -0.0054], [0.0055, 0.0055]], "spacing_A": 3.524, "rigid_binding_meV_per_A2": 14.52, "rise_of_second_sheet_by_the_dipole_eV": -0.009, "before_relaxing": {"symbols": ["S", "Mo", "Se", "S", "Mo", "Se", "S", "Mo", "Se", "S", "Mo", "Se", "S", "Mo", "Se", "S", "Mo", "Se", "S", "Mo", "Se", "S", "Mo", "Se", "S", "Mo", "Se", "S", "Mo", "Se", "S", "Mo", "Se", "S", "Mo", "Se", "S", "Mo", "Se", "S", "Mo", "Se", "S", "Mo", "Se", "S", "Mo", "Se", "S", "Mo", "Se", "S", "Mo", "Se", "S", "Mo", "Se", "Se", "In", "Se", "In", "Se", "Se", "In", "Se", "In", "Se", "Se", "In", "Se", "In", "Se", "Se", "In", "Se", "In", "Se", "Se", "In", "Se", "In", "Se", "Se", "In", "Se", "In", "Se", "Se", "In", "Se", "In", "Se", "Se", "In", "Se", "In", "Se", "Se", "In", "Se", "In", "Se", "Se", "In", "Se", "In", "Se", "Se", "In", "Se", "In", "Se", "Se", "In", "Se", "In", "Se"], "cell": [[14.046612, 0.0, 0.0], [-7.023304, 12.164723, 0.0], [0.0, 0.0, 27.235676]], "positions": [[9.241193, 1.067081, 7.0], [11.089431, 1.280497, 8.522285], [9.241193, 1.067081, 10.215508], [8.871545, 4.268324, 7.0], [10.719784, 4.48174, 8.522285], [8.871545, 4.268324, 10.215508], [6.284011, 2.347578, 7.0], [8.132249, 2.560994, 8.522285], [6.284011, 2.347578, 10.215508], [3.696477, 0.426833, 7.0], [5.544715, 0.640249, 8.522285], [3.696477, 0.426833, 10.215508], [5.914364, 5.548821, 7.0], [7.762602, 5.762237, 8.522285], [5.914364, 5.548821, 10.215508], [3.32683, 3.628076, 7.0], [5.175068, 3.841491, 8.522285], [3.32683, 3.628076, 10.215508], [0.739296, 1.70733, 7.0], [2.587534, 1.920746, 8.522285], [0.739296, 1.70733, 10.215508], [5.17507, 11.951307, 7.0], [0.0, 0.0, 8.522285], [5.17507, 11.951307, 10.215508], [5.544717, 8.750064, 7.0], [7.392955, 8.96348, 8.522285], [5.544717, 8.750064, 10.215508], [2.957183, 6.829318, 7.0], [4.805421, 7.042734, 8.522285], [2.957183, 6.829318, 10.215508], [0.369649, 4.908573, 7.0], [2.217887, 5.121988, 8.522285], [0.369649, 4.908573, 10.215508], [11.828727, 2.987827, 7.0], [-0.369647, 3.201243, 8.522285], [11.828727, 2.987827, 10.215508], [2.587536, 10.030561, 7.0], [4.435774, 10.243977, 8.522285], [2.587536, 10.030561, 10.215508], [2e-06, 8.109815, 7.0], [1.84824, 8.323231, 8.522285], [2e-06, 8.109815, 10.215508], [-2.587532, 6.18907, 7.0], [-0.739294, 6.402486, 8.522285], [-2.587532, 6.18907, 10.215508], [-0.369645, 11.311058, 7.0], [1.478593, 11.524474, 8.522285], [-0.369645, 11.311058, 10.215508], [-2.95718, 9.390313, 7.0], [-1.108941, 9.603728, 8.522285], [-2.95718, 9.390313, 10.215508], [8.501898, 7.469567, 7.0], [-3.696476, 7.682983, 8.522285], [8.501898, 7.469567, 10.215508], [-5.914361, 10.67081, 7.0], [-4.066123, 10.884226, 8.522285], [-5.914361, 10.67081, 10.215508], [3.821655, 10.307269, 13.491508], [4.992206, 8.279815, 14.729352], [4.992206, 8.279815, 17.240342], [2.651103, 8.279815, 18.920778], [3.821655, 10.307269, 20.235676], [7.333307, 8.279815, 13.491508], [8.503858, 6.252361, 14.729352], [8.503858, 6.252361, 17.240342], [6.162756, 6.252362, 18.920778], [7.333307, 8.279815, 20.235676], [-3.201651, 10.307269, 13.491508], [-2.0311, 8.279815, 14.729352], [-2.0311, 8.279815, 17.240342], [-4.372203, 8.279815, 18.920778], [-3.201651, 10.307269, 20.235676], [0.310001, 8.279815, 13.491508], [1.480552, 6.252361, 14.729352], [1.480552, 6.252361, 17.240342], [-0.86055, 6.252362, 18.920778], [0.310001, 8.279815, 20.235676], [3.821654, 6.252361, 13.491508], [4.992205, 4.224907, 14.729352], [4.992205, 4.224907, 17.240342], [2.651103, 4.224908, 18.920778], [3.821654, 6.252361, 20.235676], [7.333307, 4.224908, 13.491508], [8.503857, 2.197453, 14.729352], [8.503857, 2.197453, 17.240342], [6.162755, 2.197454, 18.920778], [7.333307, 4.224908, 20.235676], [10.844959, 2.197454, 13.491508], [12.01551, 0.17, 14.729352], [12.01551, 0.17, 17.240342], [9.674408, 0.17, 18.920778], [10.844959, 2.197454, 20.235676], [-3.201652, 6.252361, 13.491508], [-2.031101, 4.224907, 14.729352], [-2.031101, 4.224907, 17.240342], [9.674408, 4.224908, 18.920778], [-3.201652, 6.252361, 20.235676], [0.310001, 4.224908, 13.491508], [1.480552, 2.197453, 14.729352], [1.480552, 2.197453, 17.240342], [-0.860551, 2.197454, 18.920778], [0.310001, 4.224908, 20.235676], [3.821653, 2.197454, 13.491508], [4.992204, 0.17, 14.729352], [4.992204, 0.17, 17.240342], [2.651102, 0.17, 18.920778], [3.821653, 2.197454, 20.235676], [7.333306, 0.17, 13.491508], [1.480553, 10.307269, 14.729352], [1.480553, 10.307269, 17.240342], [-0.860549, 10.307269, 18.920778], [7.333306, 0.17, 20.235676], [0.31, 0.17, 13.491508], [-5.542753, 10.307269, 14.729352], [-5.542753, 10.307269, 17.240342], [6.162757, 10.307269, 18.920778], [0.31, 0.17, 20.235676]]}, "relaxed": {"symbols": ["S", "Mo", "Se", "S", "Mo", "Se", "S", "Mo", "Se", "S", "Mo", "Se", "S", "Mo", "Se", "S", "Mo", "Se", "S", "Mo", "Se", "S", "Mo", "Se", "S", "Mo", "Se", "S", "Mo", "Se", "S", "Mo", "Se", "S", "Mo", "Se", "S", "Mo", "Se", "S", "Mo", "Se", "S", "Mo", "Se", "S", "Mo", "Se", "S", "Mo", "Se", "S", "Mo", "Se", "S", "Mo", "Se", "Se", "In", "Se", "In", "Se", "Se", "In", "Se", "In", "Se", "Se", "In", "Se", "In", "Se", "Se", "In", "Se", "In", "Se", "Se", "In", "Se", "In", "Se", "Se", "In", "Se", "In", "Se", "Se", "In", "Se", "In", "Se", "Se", "In", "Se", "In", "Se", "Se", "In", "Se", "In", "Se", "Se", "In", "Se", "In", "Se", "Se", "In", "Se", "In", "Se", "Se", "In", "Se", "In", "Se"], "cell": [[14.046612, 0.0, 0.0], [-7.023304, 12.164723, 0.0], [0.0, 0.0, 27.490238]], "positions": [[9.241303, 1.067929, 7.011232], [11.089847, 1.280825, 8.540664], [9.240128, 1.066245, 10.241439], [8.870891, 4.266971, 7.00819], [10.721317, 4.480812, 8.531865], [8.877174, 4.268487, 10.237792], [6.283471, 2.347435, 7.010203], [8.13207, 2.560802, 8.540086], [6.283397, 2.346584, 10.241999], [3.695879, 0.426379, 7.010072], [5.543922, 0.639628, 8.538364], [3.69605, 0.423644, 10.240164], [5.914388, 5.549282, 7.00975], [7.763014, 5.760919, 8.538542], [5.913742, 5.550457, 10.240889], [3.3288, 3.627022, 7.009265], [5.175434, 3.842033, 8.539931], [3.32482, 3.633798, 10.237883], [0.741044, 1.704599, 7.010151], [2.5884, 1.921168, 8.539833], [0.740342, 1.713058, 10.240398], [5.176198, 11.952146, 7.012466], [0.000628, 3e-05, 8.543144], [5.174147, 11.95199, 10.245044], [5.544652, 8.751379, 7.011432], [7.392853, 8.962343, 8.541513], [5.541933, 8.750226, 10.242183], [2.958791, 6.829952, 7.004172], [4.804874, 7.043566, 8.537912], [2.951435, 6.833502, 10.230192], [0.371181, 4.906189, 7.001063], [2.218602, 5.123571, 8.530892], [0.370454, 4.91678, 10.223818], [11.829466, 2.985528, 7.007363], [-0.367502, 3.202007, 8.533269], [11.834621, 2.992315, 10.23444], [2.589335, 10.032592, 7.007036], [4.434613, 10.244847, 8.541026], [2.579741, 10.028205, 10.235361], [0.000488, 8.111099, 7.000613], [1.847231, 8.324137, 8.528807], [-0.003558, 8.107306, 10.219145], [-2.588939, 6.187717, 7.0], [-0.738884, 6.402243, 8.522057], [-2.580788, 6.187705, 10.22223], [-0.369604, 11.312785, 7.005466], [1.477037, 11.524658, 8.536807], [-0.373933, 11.304999, 10.233374], [-2.959483, 9.391206, 7.003625], [-1.110245, 9.603212, 8.527609], [-2.9541, 9.381519, 10.229039], [8.499422, 7.468803, 7.009092], [-3.696034, 7.680816, 8.529843], [8.50747, 7.46547, 10.23724], [-5.916486, 10.670349, 7.011876], [-4.066398, 10.882433, 8.537928], [-5.911415, 10.667835, 10.243618], [3.826687, 10.308623, 13.756875], [4.992752, 8.281504, 14.990188], [4.99204, 8.27932, 17.504379], [2.652239, 8.28034, 19.184908], [3.82122, 10.307424, 20.489927], [7.331777, 8.281594, 13.756882], [8.50124, 6.252123, 14.991763], [8.502979, 6.25209, 17.504426], [6.162182, 6.251381, 19.185482], [7.333109, 8.280006, 20.489442], [-3.201519, 10.313192, 13.761477], [-2.034867, 8.281997, 14.991863], [-2.031115, 8.28, 17.504506], [-4.371937, 8.280289, 19.184901], [-3.202064, 10.307175, 20.489733], [0.313346, 8.281175, 13.771034], [1.483435, 6.250919, 14.992604], [1.481345, 6.250905, 17.504463], [-0.861516, 6.251416, 19.185866], [0.309812, 8.279878, 20.488692], [3.824594, 6.248637, 13.760255], [4.99368, 4.224869, 14.990006], [4.992614, 4.223982, 17.504342], [2.650706, 4.226135, 19.186617], [3.821327, 6.253031, 20.489541], [7.33256, 4.22561, 13.754783], [8.502386, 2.197938, 14.99034], [8.503878, 2.197971, 17.504671], [6.163386, 2.19792, 19.184384], [7.332909, 4.225162, 20.490238], [10.842711, 2.195025, 13.758406], [12.016981, 0.168877, 14.991008], [12.016079, 0.169744, 17.504137], [9.673396, 0.169311, 19.185538], [10.844953, 2.197611, 20.489393], [-3.208257, 6.252662, 13.766507], [-2.031843, 4.222944, 14.991016], [-2.03122, 4.224804, 17.504289], [9.672766, 4.225991, 19.186365], [-3.201744, 6.253028, 20.489153], [0.310556, 4.220002, 13.765615], [1.479574, 2.19484, 14.990694], [1.48109, 2.196215, 17.504658], [-0.859972, 2.197387, 19.184653], [0.309557, 4.225107, 20.489437], [3.823084, 2.195332, 13.756568], [4.992377, 0.171055, 14.991546], [4.993568, 0.169489, 17.504526], [2.650128, 0.169448, 19.185539], [3.821449, 2.197391, 20.489689], [7.334712, 0.172842, 13.75771], [1.483656, 10.311276, 14.990912], [1.481768, 10.307943, 17.504431], [-0.861716, 10.309631, 19.186663], [7.333314, 0.170475, 20.489946], [0.308116, 0.168245, 13.754271], [-5.544614, 10.30987, 14.98989], [-5.542471, 10.307072, 17.504025], [6.161698, 10.308971, 19.186475], [0.309913, 0.170493, 20.489869]]}}, "notes_on_the_results": {"warnings": ["One barrier is too near zero for this method to settle the type of alignment."]}, "run_times": ["r²SCAN+rVV10 relaxation of a free sheet in VASP, on 10×10 k-points (3 atoms): 259 s on 16 vCPUs (AMD EPYC).", "r²SCAN and HSE06 bands of a free sheet in VASP, on 18×18 k-points (3 atoms): 279 s on 16 vCPUs (Intel Xeon).", "r²SCAN bands of a free sheet with spin–orbit coupling in VASP, on 36×36 k-points (3 atoms): 435 s on 16 vCPUs (Intel Xeon).", "r²SCAN+rVV10 relaxation of a free sheet in VASP, on 8×8 k-points (5 atoms): 721 s on 16 vCPUs (AMD EPYC).", "r²SCAN and HSE06 bands of a free sheet in VASP, on 12×12 k-points (5 atoms): 525 s on 16 vCPUs (Intel Xeon).", "r²SCAN bands of a free sheet with spin–orbit coupling in VASP, on 24×24 k-points (5 atoms): 746 s on 16 vCPUs (AMD EPYC).", "r²SCAN+rVV10 search for the stack's spacing in VASP, on 2×2 k-points (117 atoms): 4,178 s on 60 vCPUs (AMD EPYC).", "r²SCAN+rVV10 relaxation of the stack in VASP, on 2×2 k-points (117 atoms): 4,014 s on 60 vCPUs (AMD EPYC).", "r²SCAN+rVV10 energy and dipole of the stack in VASP, on 2×2 k-points (117 atoms): 2,011 s on 60 vCPUs (AMD EPYC).", "r²SCAN+rVV10 energy and dipole of the stack's lower sheet in VASP, on 2×2 k-points (57 atoms): 1,900 s on 60 vCPUs (AMD EPYC).", "r²SCAN+rVV10 energy and dipole of the stack's upper sheet in VASP, on 2×2 k-points (60 atoms): 644 s on 60 vCPUs (Intel Xeon)."]}